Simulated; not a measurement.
{"formula": "CdCN3H6Br3", "space_group": "C2/c", "property": "lattice thermal conductivity", "of": {"temperature_K": 300}, "method": {"name": "the phonons' Boltzmann equation by relaxation times, with three-phonon and isotope scattering, and wave-like tunnelling between branches, on forces from r²SCAN+rVV10", "program": "The DFT code and phono3py 4.13, with our own scripts for the force constants", "known_error": "In our tests near 300 K, some in PBEsol, crystals that were too anharmonic for this method or had imaginary modes came out at 0.3 to 4 times the measured value."}, "notes": ["The crystal is taken as perfectly ordered, and any mixing of its elements on one kind of site, as in a solid solution, would usually lower the conductivity, and greatly if their masses differ widely.", "Hydrogen's zero-point motion is large, and its effect on the force constants is left out. An element's sites are numbered in the order in which the structure lists them.", "Wavevectors q are in the reciprocal axes of the conventional cell. After ≡ comes the shortest equivalent one.", "The remaining notes are on the crystal's structure and ground state.", "The gap in r²SCAN+rVV10 is typically 20 to 30% too narrow, by our tests."], "caution": "Some of these results are doubtful; see the notes after them.", "values": {"conductivity_W_per_m_K": null}, "structure": {"cell": {"a": 7.485, "b": 16.023, "c": 7.387, "beta": 109.73}, "sites": [["Cd", "4e", 0, 0.0493, 0.25], ["C", "4e", 0, 0.6855, 0.25], ["N", "4e", 0, 0.7685, 0.25], ["N", "8f", 0.0191, 0.3561, 0.9109], ["H", "8f", 0.0074, 0.1997, 0.8701], ["H", "8f", 0.0243, 0.3254, 0.0321], ["H", "8f", 0.0347, 0.4187, 0.9151], ["Br", "4e", 0, 0.2108, 0.25], ["Br", "8f", 0.2376, 0.0449, 0.6461]], "relaxed_in": "r²SCAN+rVV10", "starting_structure": "a calculated one from the Materials Project"}, "ground_state": {"method": "r²SCAN+rVV10", "program": "dft", "energy_above_hull_meV_per_atom": 20, "magnetic_order": "none"}, "notes_on_the_results": {"notes": ["The conductivity isn't settled, since the fitted force constants give imaginary phonons, among them one of 16i cm⁻¹ at the zone-boundary point q = (1, 0, 0) ≡ (0, 1, 0) (in the Brillouin zone of C2/c), with 51% of its kinetic energy on Br (30% on Br1 and 20% on Br2), 24% on N (14% on N2 and 10% on N1) and 15% on Cd, so the crystal may be unstable at 0 K in this method, though the error from the fit or the k-points can be as large in a soft mode.", "With the imaginary modes simply left out, phono3py gives 0.64 W/(m K) at 300 K, as a mean over directions, with principal values from 0.34 to 0.81. That is by relaxation times and tunnelling, and without four-phonon scattering. It may be far off, and counts as no value. In our test in DFT, five real crystals with modes of up to 110i cm⁻¹ came out at 0.3 to 1.9 times their measured conductivities.", "Its harmonic spectrum, by frozen waves, leaves it unsettled whether any mode is imaginary. The lowest came out at 7i cm⁻¹ at q = (0, 4/5, 0)."]}, "run_times": {"this_property": ["Drawing of randomly displaced supercells: 3 s on 4 vCPUs (Intel Xeon).", "r²SCAN+rVV10 single point, 74 runs: from 6 s (140 atoms, 2 k-points) to 21 s (140 atoms, 4 k-points) on 16 vCPUs (AMD EPYC), summing to 14 min.", "r²SCAN DFPT permittivity and Born charges with their ground state (28 atoms, 3×3×3 k-mesh, further k-points of its own for the field's response): 23 s on 16 vCPUs (AMD EPYC).", "phono3py, harmonic phonons, after a fit of force constants to given forces (28 atoms, 150 q-points): 4.9 min on 16 vCPUs (AMD EPYC).", "phono3py, phonon Boltzmann transport by relaxation times with three-phonon scattering, after a fit of force constants to given forces (28 atoms, 150 q-points): 6.7 min on 16 vCPUs (AMD EPYC).", "Together these used 6.9 vCPU-hours."]}}